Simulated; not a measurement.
{"formula": "Cs2KSbCl6", "space_group": "P2_1/c", "property": "Bader charges", "method": {"name": "r²SCAN+rVV10, with Bader's analysis of the density", "program": "our DFT code", "known_error": "In our tests on over 100 crystals, our DFT code's and VASP's mean charges of an element differed by 0.01 e in the median, and by about 0.3 e at most, in perchlorates, where our DFT code's match a calculation with all the electrons."}, "notes": ["A Bader charge is not an oxidation state: in a salt it's usually smaller, and in an alloy it also counts how the atoms share the space.", "Our own script averages the atoms' charges, and gives any maximum of the density on a bond between two like atoms of a non-metal or metalloid to those atoms.", "The values leave out spin–orbit coupling.", "The remaining notes are on the crystal's structure and ground state.", "The gap of a halide in r²SCAN+rVV10 is typically 25 to 35% too narrow, by our tests.", "With spin–orbit coupling a gap in r²SCAN+rVV10 is usually too narrow, so it needn't be nearer the real one than the gap without."], "values": {"mean_charges_e": {"Cs": 0.88, "K": 0.85, "Sb": 1.72, "Cl": -0.72}, "mean_basin_volumes_Å3": {"Cs": 40.3, "K": 19.9, "Sb": 18.2, "Cl": 36.2}}, "structure": {"cell": {"a": 7.681, "b": 7.917, "c": 13.543, "beta": 124.64}, "sites": [["Cs", "4e", 0.2652, 0.0524, 0.7508], ["K", "2a", 0, 0, 0], ["Sb", "2d", 0.5, 0, 0.5], ["Cl", "4e", 0.2067, 0.005, 0.2655], ["Cl", "4e", 0.2488, 0.6875, 0.0314], ["Cl", "4e", 0.3441, 0.2205, 0.0298]], "relaxed_in": "r²SCAN+rVV10", "starting_structure": "a calculated one from the Alexandria database"}, "ground_state": {"method": "r²SCAN+rVV10", "program": "our DFT code", "energy_above_hull_meV_per_atom": 14, "magnetic_order": "none"}, "run_times": {"this_property": ["Our DFT code, r²SCAN+rVV10 single point with Bader charges (20 atoms, 60 k-points): 26 s on 16 vCPUs (Intel Xeon)."]}}